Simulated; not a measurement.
{"material": "amorphous Hf₀.₇Si₀.₃O₂ on InGaSb₂", "family": "amorphous insulators on silicon, germanium and other cubic channels", "design": {"channel": "InGaSb2", "host": "Hf", "guest": "Si", "share": 0.3, "nitrogen": 0}, "what": "one periodic stack of amorphous Hf₀.₇Si₀.₃O₂ and InGaSb₂(001), with two interfaces", "formula": "Ga24Hf40In24O126Sb40Si17", "method": "A stack is periodic, with two abrupt interfaces on InGaSb₂(001), and has no native oxide, interlayer, hydrogen or fixed charge. Both of the channel's faces end in Ga and In. The insulator has just enough extra anions to take the electrons of the faces' cut bonds. The channel is an unstrained, ordered cell of eight atoms, and not a random alloy. The insulator was melted and quenched between the faces by the learned potential PET-MAD, with every mass set to 25 u, under restraints that keep the channel whole, its back bonds free of anions, the anions apart and the film unpolarised. Then r²SCAN relaxed it for up to about eight steps at one k-point, with the channel's inner planes held, and lined up the two sides by the potentials at their atoms. The insulator's edges are medians over 6 cells of the glass alone, which PET-MAD quenched and r²SCAN relaxed. They are from PBE0 with 1/ε∞ of exact exchange, in one snapshot of PET-MAD's zero-point and 300 K vibrations. The channel's edges are HSE06's at r²SCAN's lattice, with the valence edge raised as spin–orbit coupling raises r²SCAN's. The code is our DFT code, but for the channel's lattice and spin–orbit shift and the glass's ε∞, which are VASP's.", "check_against_measurements": {"summary": "This method failed its check, against internal photoemission from one group on 12 channels and photoemission from seven groups on silicon. Between channels, a change in the insulator's conduction edge over the channel's valence edge was 0.68 eV off (root mean square), where 0.5 was allowed and predicting no change gives 0.70. A change of insulator was 0.69 eV off for electrons, against 0.64, and 0.87 for holes, against 0.92. Without silica, both were about twice as far off as predicting no change. Against internal photoemission, the conduction edges of insulators other than silica lay 0.5 eV too low on silicon, on average, and 0.5 eV too high on germanium. Barriers for holes were 0.7 eV too high on average, and Al₂O₃'s and HfO₂'s on silicon 0.9 to 2.3 eV too high. Nine of the alloy channels weren't compared, SiGe among them. The channel's gap, which the barrier for electrons subtracts, is unchecked, as are the density, the permittivity and the bonds.", "properties": {}}, "caveats": ["The potential feels no long-range field, and it sets where the ions near the interface end up, and so the interface's dipole. Melting eight pairs again in r²SCAN moved their mean barriers by up to 0.7 eV, and the standard errors leave that out.", "A stack has a gap if r²SCAN gives it over 0.3 eV at its one k-point. The others are averaged in, and the mean is unsound if they are the majority.", "By our own rule, a cell is partly crystallised if its cations' strongest Bragg peak is over half a perfect crystal's. Glassy ones have 0.15 to 0.4 of it, and some lie between.", "The hybrid's gaps of these glasses can miss those of real films by about 2 eV either way. Silica's is 9.9 eV against a measured 8.9 (Afanas'ev and Stesmans, 2000)."], "caution": "Some of these results are doubtful; see the notes after them.", "this_stack": {"electron_barrier_ev": 3.092, "hole_barrier_ev": 3.687, "r2scan_gap_at_one_k_point_ev": 0.062}, "mean_of_all_stacks": {"electron_barrier_ev": 3.314, "hole_barrier_ev": 3.467, "percent_with_a_gap": 90.0}, "partly_crystallised": false, "strongest_bragg_peak_of_the_cations": 0.171, "mean_atom_of_the_channel_faces": {"bonds_to_insulator_anions": 2.25, "bonds_to_insulator_cations": 0.062, "bonds_along_the_face": 0.125, "share_with_under_four_bonds": 0.0}, "largest_force_left_ev_angstrom": 0.078, "quench_ps": 13.8, "structure_from_learned_potential": {"lattice_angstrom": [[12.697, 0.0, 0.0], [0.0, 12.697, 0.0], [0.0, 0.0, 33.232]], "sites_fractional": [["Ga", 0.9608, 0.9829, 0.4888], ["In", 0.2352, 0.2434, 0.4825], ["Ga", 0.0093, 0.4973, 0.458], ["In", 0.226, 0.7253, 0.4741], ["Ga", 0.4659, 0.0297, 0.4952], ["In", 0.7095, 0.2028, 0.4852], ["Ga", 0.5122, 0.5019, 0.4822], ["In", 0.7014, 0.7396, 0.4626], ["Sb", 0.1248, 0.3595, 0.4236], ["Sb", 0.3785, 0.1294, 0.4337], ["Sb", 0.1007, 0.8781, 0.4359], ["Sb", 0.3891, 0.6234, 0.4317], ["Sb", 0.6159, 0.3644, 0.4346], ["Sb", 0.8786, 0.1242, 0.4348], ["Sb", 0.5875, 0.8929, 0.4253], ["Sb", 0.8695, 0.6268, 0.4238], ["Ga", 0.9929, 0.2409, 0.3817], ["In", 0.2445, 0.9961, 0.3862], ["Ga", 0.9977, 0.7519, 0.3826], ["In", 0.2558, 0.5034, 0.3821], ["Ga", 0.4991, 0.2489, 0.3838], ["In", 0.749, 0.9958, 0.3838], ["Ga", 0.4986, 0.7483, 0.3812], ["In", 0.7415, 0.4894, 0.3817], ["Sb", 0.1164, 0.125, 0.3343], ["Sb", 0.3836, 0.375, 0.3343], ["Sb", 0.1164, 0.625, 0.3343], ["Sb", 0.3836, 0.875, 0.3343], ["Sb", 0.6164, 0.125, 0.3343], ["Sb", 0.8836, 0.375, 0.3343], ["Sb", 0.6164, 0.625, 0.3343], ["Sb", 0.8836, 0.875, 0.3343], ["Ga", 0.0, 0.0, 0.2866], ["In", 0.25, 0.25, 0.2866], ["Ga", 0.0, 0.5, 0.2866], ["In", 0.25, 0.75, 0.2866], ["Ga", 0.5, 0.0, 0.2866], ["In", 0.75, 0.25, 0.2866], ["Ga", 0.5, 0.5, 0.2866], ["In", 0.75, 0.75, 0.2866], ["Sb", 0.1164, 0.375, 0.2388], ["Sb", 0.3836, 0.125, 0.2388], ["Sb", 0.1164, 0.875, 0.2388], ["Sb", 0.3836, 0.625, 0.2388], ["Sb", 0.6164, 0.375, 0.2388], ["Sb", 0.8836, 0.125, 0.2388], ["Sb", 0.6164, 0.875, 0.2388], ["Sb", 0.8836, 0.625, 0.2388], ["Ga", 0.0, 0.25, 0.191], ["In", 0.25, 0.0, 0.191], ["Ga", 0.0, 0.75, 0.191], ["In", 0.25, 0.5, 0.191], ["Ga", 0.5, 0.25, 0.191], ["In", 0.75, 0.0, 0.191], ["Ga", 0.5, 0.75, 0.191], ["In", 0.75, 0.5, 0.191], ["Sb", 0.1164, 0.125, 0.1433], ["Sb", 0.3836, 0.375, 0.1433], ["Sb", 0.1164, 0.625, 0.1433], ["Sb", 0.3836, 0.875, 0.1433], ["Sb", 0.6164, 0.125, 0.1433], ["Sb", 0.8836, 0.375, 0.1433], ["Sb", 0.6164, 0.625, 0.1433], ["Sb", 0.8836, 0.875, 0.1433], ["Ga", 0.0051, 0.9992, 0.0966], ["In", 0.2541, 0.2429, 0.0938], ["Ga", 0.9968, 0.5029, 0.096], ["In", 0.2459, 0.7519, 0.0942], ["Ga", 0.5041, 0.0027, 0.0909], ["In", 0.7414, 0.2545, 0.0966], ["Ga", 0.4911, 0.5036, 0.0953], ["In", 0.7475, 0.7533, 0.095], ["Sb", 0.1142, 0.373, 0.0512], ["Sb", 0.3739, 0.1164, 0.041], ["Sb", 0.0969, 0.8628, 0.0463], ["Sb", 0.3813, 0.6297, 0.0459], ["Sb", 0.6053, 0.3767, 0.0494], ["Sb", 0.8754, 0.1189, 0.0557], ["Sb", 0.6325, 0.8854, 0.0444], ["Sb", 0.9024, 0.6456, 0.0519], ["Ga", 0.955, 0.2791, 0.0145], ["In", 0.2591, 0.9355, 0.9946], ["Ga", 0.9685, 0.8243, 0.9723], ["In", 0.2304, 0.5121, 0.0017], ["Ga", 0.4755, 0.2711, 0.999], ["In", 0.8177, 0.9672, 0.9969], ["Ga", 0.5084, 0.7585, 0.0], ["In", 0.732, 0.5402, 0.0202], ["O", 0.784, 0.9982, 0.7615], ["O", 0.7912, 0.927, 0.8334], ["O", 0.1738, 0.9018, 0.7137], ["O", 0.2522, 0.2864, 0.6344], ["O", 0.9676, 0.9988, 0.8031], ["Hf", 0.6305, 0.0503, 0.7444], ["O", 0.6873, 0.7918, 0.5292], ["O", 0.6167, 0.6197, 0.4915], ["O", 0.3847, 0.3765, 0.979], ["Hf", 0.1844, 0.2094, 0.7718], ["Si", 0.4585, 0.1148, 0.8064], ["Hf", 0.3344, 0.8757, 0.5598], ["O", 0.5852, 0.8316, 0.6577], ["Hf", 0.953, 0.9578, 0.6074], ["O", 0.7279, 0.7997, 0.7335], ["O", 0.0983, 0.4809, 0.6813], ["Hf", 0.5701, 0.4941, 0.7732], ["O", 0.4245, 0.9, 0.5133], ["O", 0.387, 0.3462, 0.8998], ["O", 0.4016, 0.8607, 0.9865], ["O", 0.8748, 0.1187, 0.6064], ["O", 0.9204, 0.8395, 0.7687], ["O", 0.4327, 0.0975, 0.5443], ["Si", 0.9588, 0.1835, 0.6353], ["O", 0.259, 0.1716, 0.9024], ["Si", 0.0144, 0.5913, 0.9483], ["O", 0.9374, 0.4912, 0.9386], ["Hf", 0.3684, 0.7167, 0.7407], ["Hf", 0.096, 0.5965, 0.7318], ["Hf", 0.1507, 0.0559, 0.689], ["O", 0.7109, 0.1226, 0.8166], ["Hf", 0.6075, 0.6112, 0.9364], ["O", 0.0703, 0.8668, 0.6447], ["O", 0.5885, 0.9176, 0.9506], ["O", 0.8426, 0.9003, 0.502], ["Hf", 0.758, 0.5758, 0.6378], ["O", 0.2333, 0.544, 0.8535], ["O", 0.4293, 0.4445, 0.7913], ["O", 0.5468, 0.4943, 0.5393], ["Hf", 0.8437, 0.7809, 0.552], ["Hf", 0.6561, 0.313, 0.6817], ["O", 0.4977, 0.5029, 0.9301], ["Hf", 0.2833, 0.4679, 0.7982], ["O", 0.5361, 0.1716, 0.7719], ["O", 0.605, 0.8267, 0.8183], ["O", 0.086, 0.5753, 0.988], ["Si", 0.9366, 0.2946, 0.7751], ["O", 0.5915, 0.5985, 0.8151], ["Si", 0.8229, 0.4796, 0.726], ["O", 0.4536, 0.04, 0.9195], ["O", 0.4374, 0.8647, 0.8623], ["O", 0.5106, 0.9965, 0.8024], ["O", 0.8978, 0.2035, 0.677], ["Hf", 0.7261, 0.851, 0.6784], ["O", 0.4324, 0.9056, 0.6089], ["O", 0.3031, 0.6402, 0.7896], ["Hf", 0.4151, 0.1798, 0.7277], ["Hf", 0.7291, 0.1713, 0.5846], ["O", 0.553, 0.2255, 0.5926], ["O", 0.5101, 0.7039, 0.578], ["O", 0.6193, 0.0457, 0.5812], ["O", 0.7378, 0.5573, 0.747], ["O", 0.5834, 0.4231, 0.7162], ["Hf", 0.4905, 0.5193, 0.6772], ["O", 0.3461, 0.1269, 0.7838], ["O", 0.3064, 0.2915, 0.7406], ["O", 0.2837, 0.5092, 0.9336], ["Si", 0.1648, 0.8688, 0.9083], ["O", 0.0816, 0.6357, 0.5598], ["Hf", 0.1653, 0.2604, 0.8714], ["O", 0.4194, 0.8205, 0.7806], ["Hf", 0.9626, 0.7455, 0.6514], ["Si", 0.4869, 0.8708, 0.8176], ["O", 0.8115, 0.7024, 0.6727], ["O", 0.1375, 0.1649, 0.5706], ["O", 0.8716, 0.892, 0.6546], ["O", 0.9827, 0.4815, 0.5132], ["O", 0.098, 0.8466, 0.9491], ["O", 0.9146, 0.6783, 0.5176], ["O", 0.498, 0.7292, 0.9412], ["Si", 0.8592, 0.9335, 0.7919], ["O", 0.144, 0.2241, 0.7053], ["O", 0.7238, 0.2745, 0.6302], ["O", 0.6109, 0.6064, 0.6541], ["O", 0.3678, 0.4022, 0.6746], ["O", 0.0857, 0.6184, 0.7899], ["O", 0.6869, 0.6737, 0.8923], ["Hf", 0.7372, 0.2586, 0.7884], ["Si", 0.1879, 0.5113, 0.8978], ["O", 0.8084, 0.9305, 0.5785], ["O", 0.1532, 0.833, 0.7968], ["O", 0.929, 0.5506, 0.7304], ["Hf", 0.4195, 0.2871, 0.6333], ["O", 0.0584, 0.3131, 0.7728], ["O", 0.5106, 0.2369, 0.6834], ["O", 0.4651, 0.1676, 0.8493], ["O", 0.2383, 0.3388, 0.5388], ["O", 0.4281, 0.1109, 0.6243], ["O", 0.9395, 0.6936, 0.9531], ["O", 0.7167, 0.0112, 0.6931], ["Si", 0.1352, 0.0633, 0.5414], ["O", 0.1471, 0.0635, 0.7546], ["O", 0.022, 0.1947, 0.8901], ["Si", 0.3939, 0.433, 0.9345], ["O", 0.8715, 0.3012, 0.8172], ["O", 0.3754, 0.824, 0.6865], ["Hf", 0.6292, 0.6367, 0.5527], ["Hf", 0.6857, 0.7032, 0.8347], ["O", 0.1296, 0.1486, 0.8266], ["Hf", 0.4109, 0.1887, 0.9036], ["O", 0.3944, 0.4113, 0.4971], ["Hf", 0.1491, 0.3093, 0.591], ["O", 0.4174, 0.3628, 0.5781], ["O", 0.975, 0.1968, 0.9701], ["O", 0.7318, 0.5014, 0.9559], ["O", 0.2762, 0.9124, 0.928], ["Hf", 0.7105, 0.9652, 0.5303], ["O", 0.9599, 0.7991, 0.5911], ["O", 0.2614, 0.744, 0.536], ["O", 0.9441, 0.576, 0.6354], ["O", 0.2214, 0.6927, 0.7144], ["O", 0.7606, 0.6861, 0.5898], ["O", 0.2913, 0.7656, 0.6112], ["O", 0.2202, 0.9762, 0.556], ["O", 0.3138, 0.1005, 0.6948], ["O", 0.4736, 0.6021, 0.7316], ["Hf", 0.8608, 0.0876, 0.7134], ["Si", 0.503, 0.1076, 0.5835], ["O", 0.6975, 0.2897, 0.5446], ["O", 0.6576, 0.037, 0.8827], ["O", 0.2322, 0.3251, 0.82], ["O", 0.9906, 0.0077, 0.713], ["O", 0.0053, 0.7259, 0.7108], ["Hf", 0.1862, 0.7014, 0.824], ["O", 0.1408, 0.3946, 0.8985], ["O", 0.0978, 0.5946, 0.9103], ["Hf", 0.0218, 0.0642, 0.8547], ["O", 0.4998, 0.0295, 0.713], ["O", 0.5268, 0.2058, 0.9516], ["O", 0.8173, 0.6893, 0.8046], ["O", 0.7683, 0.0917, 0.9538], ["O", 0.0973, 0.9596, 0.8843], ["O", 0.209, 0.4725, 0.7436], ["O", 0.1505, 0.1054, 0.4961], ["Si", 0.3451, 0.4158, 0.5415], ["Hf", 0.4678, 0.7509, 0.6323], ["Hf", 0.8828, 0.1876, 0.925], ["O", 0.3948, 0.6217, 0.6526], ["Hf", 0.2235, 0.6398, 0.5812], ["O", 0.6124, 0.0536, 0.4948], ["O", 0.8953, 0.179, 0.7606], ["O", 0.1237, 0.6591, 0.6396], ["Hf", 0.5977, 0.3843, 0.5764], ["Hf", 0.8436, 0.6991, 0.747], ["O", 0.0175, 0.0024, 0.5442], ["Si", 0.8353, 0.4248, 0.9524], ["O", 0.7782, 0.4491, 0.6806], ["Hf", 0.2084, 0.8057, 0.6655], ["O", 0.0429, 0.0834, 0.6404], ["O", 0.6991, 0.5016, 0.5884], ["Si", 0.0173, 0.6032, 0.5207], ["O", 0.8548, 0.3794, 0.9983], ["O", 0.1321, 0.4732, 0.6047], ["Si", 0.0672, 0.5383, 0.6384], ["O", 0.2478, 0.964, 0.6492], ["O", 0.7002, 0.1975, 0.7286], ["O", 0.6223, 0.6506, 0.9952], ["O", 0.189, 0.7725, 0.8782], ["Si", 0.7515, 0.0423, 0.8516], ["O", 0.6459, 0.3733, 0.7979], ["O", 0.5511, 0.3959, 0.6379], ["O", 0.8166, 0.3251, 0.9225], ["O", 0.096, 0.617, 0.4808], ["Hf", 0.3989, 0.9804, 0.6631], ["Hf", 0.2189, 0.3632, 0.695], ["O", 0.8479, 0.3661, 0.7477], ["Hf", 0.0734, 0.9182, 0.7586], ["O", 0.0097, 0.2893, 0.6178], ["Hf", 0.612, 0.061, 0.9377], ["Hf", 0.4417, 0.8786, 0.9239], ["O", 0.3112, 0.5304, 0.5576], ["O", 0.7844, 0.1061, 0.5318], ["O", 0.8606, 0.0836, 0.8737]]}, "structure_after_r2scan": {"lattice_angstrom": [[12.697, 0.0, 0.0], [0.0, 12.697, 0.0], [0.0, 0.0, 33.232]], "sites_fractional": [["Ga", 0.9676, 0.9866, 0.4867], ["In", 0.2396, 0.2515, 0.4811], ["Ga", 0.0159, 0.5098, 0.459], ["In", 0.244, 0.7368, 0.4744], ["Ga", 0.4735, 0.0266, 0.4934], ["In", 0.7164, 0.2065, 0.4837], ["Ga", 0.5206, 0.5026, 0.4802], ["In", 0.7099, 0.7456, 0.4616], ["Sb", 0.1232, 0.3656, 0.4243], ["Sb", 0.3827, 0.1345, 0.4346], ["Sb", 0.1074, 0.8803, 0.4361], ["Sb", 0.3964, 0.6268, 0.4311], ["Sb", 0.6209, 0.3645, 0.4331], ["Sb", 0.8842, 0.1281, 0.4339], ["Sb", 0.5919, 0.8938, 0.424], ["Sb", 0.8759, 0.6337, 0.4239], ["Ga", 0.9951, 0.2442, 0.3813], ["In", 0.2482, 0.0007, 0.387], ["Ga", 0.0039, 0.757, 0.3823], ["In", 0.2587, 0.5069, 0.3831], ["Ga", 0.5011, 0.2506, 0.3835], ["In", 0.7527, 0.0, 0.3838], ["Ga", 0.5013, 0.7506, 0.3802], ["In", 0.7466, 0.494, 0.3824], ["Sb", 0.1164, 0.125, 0.3343], ["Sb", 0.3836, 0.375, 0.3343], ["Sb", 0.1164, 0.625, 0.3343], ["Sb", 0.3836, 0.875, 0.3343], ["Sb", 0.6164, 0.125, 0.3343], ["Sb", 0.8836, 0.375, 0.3343], ["Sb", 0.6164, 0.625, 0.3343], ["Sb", 0.8836, 0.875, 0.3343], ["Ga", 0.0, 0.0, 0.2866], ["In", 0.25, 0.25, 0.2866], ["Ga", 0.0, 0.5, 0.2866], ["In", 0.25, 0.75, 0.2866], ["Ga", 0.5, 0.0, 0.2866], ["In", 0.75, 0.25, 0.2866], ["Ga", 0.5, 0.5, 0.2866], ["In", 0.75, 0.75, 0.2866], ["Sb", 0.1164, 0.375, 0.2388], ["Sb", 0.3836, 0.125, 0.2388], ["Sb", 0.1164, 0.875, 0.2388], ["Sb", 0.3836, 0.625, 0.2388], ["Sb", 0.6164, 0.375, 0.2388], ["Sb", 0.8836, 0.125, 0.2388], ["Sb", 0.6164, 0.875, 0.2388], ["Sb", 0.8836, 0.625, 0.2388], ["Ga", 0.0, 0.25, 0.191], ["In", 0.25, 0.0, 0.191], ["Ga", 0.0, 0.75, 0.191], ["In", 0.25, 0.5, 0.191], ["Ga", 0.5, 0.25, 0.191], ["In", 0.75, 0.0, 0.191], ["Ga", 0.5, 0.75, 0.191], ["In", 0.75, 0.5, 0.191], ["Sb", 0.1164, 0.125, 0.1433], ["Sb", 0.3836, 0.375, 0.1433], ["Sb", 0.1164, 0.625, 0.1433], ["Sb", 0.3836, 0.875, 0.1433], ["Sb", 0.6164, 0.125, 0.1433], ["Sb", 0.8836, 0.375, 0.1433], ["Sb", 0.6164, 0.625, 0.1433], ["Sb", 0.8836, 0.875, 0.1433], ["Ga", 0.0032, 0.0004, 0.0969], ["In", 0.2552, 0.2417, 0.0933], ["Ga", 0.9993, 0.503, 0.0965], ["In", 0.2492, 0.7489, 0.094], ["Ga", 0.5038, 0.0038, 0.0907], ["In", 0.7424, 0.2534, 0.0964], ["Ga", 0.4932, 0.5038, 0.0956], ["In", 0.7506, 0.7515, 0.0949], ["Sb", 0.1212, 0.3793, 0.0501], ["Sb", 0.3755, 0.1173, 0.038], ["Sb", 0.1011, 0.8656, 0.0465], ["Sb", 0.3921, 0.6349, 0.0451], ["Sb", 0.6091, 0.3796, 0.0488], ["Sb", 0.8806, 0.1249, 0.0538], ["Sb", 0.6397, 0.8913, 0.0439], ["Sb", 0.9082, 0.6467, 0.0504], ["Ga", 0.964, 0.2847, 0.0137], ["In", 0.2619, 0.9364, 0.9913], ["Ga", 0.9891, 0.8382, 0.9727], ["In", 0.2431, 0.5167, 0.002], ["Ga", 0.4799, 0.2764, 0.9984], ["In", 0.8252, 0.9742, 0.9942], ["Ga", 0.5185, 0.766, 0.9982], ["In", 0.7358, 0.542, 0.0201], ["O", 0.8082, 0.9892, 0.7589], ["O", 0.8166, 0.9292, 0.8329], ["O", 0.1934, 0.9053, 0.7126], ["O", 0.2691, 0.2846, 0.6337], ["O", 0.9895, 0.0077, 0.8014], ["Hf", 0.6492, 0.0513, 0.7472], ["O", 0.699, 0.7954, 0.5266], ["O", 0.6265, 0.6213, 0.4884], ["O", 0.392, 0.3834, 0.9768], ["Hf", 0.2026, 0.2154, 0.7721], ["Si", 0.476, 0.1242, 0.808], ["Hf", 0.3506, 0.8922, 0.5596], ["O", 0.6052, 0.8294, 0.6582], ["Hf", 0.9629, 0.9641, 0.6071], ["O", 0.7697, 0.784, 0.729], ["O", 0.1223, 0.4832, 0.6795], ["Hf", 0.5921, 0.5006, 0.7714], ["O", 0.4267, 0.8957, 0.5082], ["O", 0.3995, 0.358, 0.8973], ["O", 0.4046, 0.861, 0.9828], ["O", 0.8944, 0.1285, 0.6007], ["O", 0.9514, 0.8393, 0.7713], ["O", 0.4395, 0.0701, 0.5483], ["Si", 0.9732, 0.1865, 0.6336], ["O", 0.2724, 0.1806, 0.9015], ["Si", 0.0319, 0.6061, 0.9474], ["O", 0.9526, 0.5067, 0.9404], ["Hf", 0.3859, 0.7216, 0.7403], ["Hf", 0.1181, 0.5989, 0.7306], ["Hf", 0.1685, 0.062, 0.6885], ["O", 0.7262, 0.1148, 0.8112], ["Hf", 0.6212, 0.6189, 0.936], ["O", 0.0869, 0.865, 0.6429], ["O", 0.5977, 0.9349, 0.9526], ["O", 0.8474, 0.907, 0.4984], ["Hf", 0.7764, 0.5764, 0.6333], ["O", 0.2469, 0.5515, 0.8517], ["O", 0.4502, 0.4522, 0.7893], ["O", 0.5602, 0.4933, 0.5363], ["Hf", 0.8576, 0.7871, 0.5487], ["Hf", 0.6705, 0.3129, 0.6812], ["O", 0.5101, 0.5122, 0.9298], ["Hf", 0.3045, 0.4731, 0.7982], ["O", 0.5545, 0.1781, 0.7731], ["O", 0.6277, 0.8389, 0.8145], ["O", 0.1075, 0.5935, 0.9859], ["Si", 0.9499, 0.2861, 0.7701], ["O", 0.6127, 0.6111, 0.8109], ["Si", 0.8435, 0.4796, 0.7236], ["O", 0.4698, 0.0486, 0.9129], ["O", 0.4587, 0.8608, 0.8613], ["O", 0.5219, 0.0037, 0.8041], ["O", 0.904, 0.196, 0.6738], ["Hf", 0.7474, 0.8516, 0.6772], ["O", 0.453, 0.9123, 0.6094], ["O", 0.3157, 0.6436, 0.7879], ["Hf", 0.4342, 0.1823, 0.7286], ["Hf", 0.7444, 0.1738, 0.5822], ["O", 0.5578, 0.225, 0.5866], ["O", 0.5315, 0.7075, 0.577], ["O", 0.6355, 0.0469, 0.5815], ["O", 0.763, 0.5582, 0.7466], ["O", 0.6037, 0.4291, 0.7141], ["Hf", 0.508, 0.5233, 0.675], ["O", 0.3639, 0.1367, 0.7852], ["O", 0.3246, 0.2953, 0.7394], ["O", 0.2977, 0.5207, 0.9314], ["Si", 0.1801, 0.8808, 0.9056], ["O", 0.1031, 0.6455, 0.5597], ["Hf", 0.1787, 0.2692, 0.871], ["O", 0.4417, 0.8239, 0.7794], ["Hf", 0.9889, 0.7374, 0.6477], ["Si", 0.5065, 0.8759, 0.8169], ["O", 0.8297, 0.7198, 0.6549], ["O", 0.1445, 0.1682, 0.5682], ["O", 0.8814, 0.9356, 0.6573], ["O", 0.9862, 0.5062, 0.5139], ["O", 0.1214, 0.8649, 0.9492], ["O", 0.9548, 0.7144, 0.5125], ["O", 0.5175, 0.7415, 0.9393], ["Si", 0.8853, 0.9352, 0.7915], ["O", 0.1624, 0.2264, 0.7031], ["O", 0.7295, 0.2735, 0.6281], ["O", 0.633, 0.6053, 0.6524], ["O", 0.3829, 0.4076, 0.6728], ["O", 0.0918, 0.6376, 0.7869], ["O", 0.6995, 0.6802, 0.8911], ["Hf", 0.7493, 0.2593, 0.7855], ["Si", 0.2018, 0.5207, 0.8967], ["O", 0.8199, 0.9335, 0.5762], ["O", 0.1902, 0.8393, 0.7942], ["O", 0.9526, 0.5458, 0.7294], ["Hf", 0.434, 0.2893, 0.6324], ["O", 0.0713, 0.3109, 0.7688], ["O", 0.5242, 0.2422, 0.683], ["O", 0.4859, 0.1844, 0.8492], ["O", 0.2483, 0.343, 0.5379], ["O", 0.4481, 0.1128, 0.6263], ["O", 0.9616, 0.7118, 0.9497], ["O", 0.7209, 0.0071, 0.6954], ["Si", 0.1421, 0.0672, 0.5386], ["O", 0.1722, 0.069, 0.7545], ["O", 0.0358, 0.2056, 0.8892], ["Si", 0.4057, 0.4426, 0.933], ["O", 0.8868, 0.2922, 0.8127], ["O", 0.3942, 0.8266, 0.686], ["Hf", 0.6436, 0.6343, 0.5493], ["Hf", 0.7039, 0.7135, 0.8344], ["O", 0.1438, 0.1574, 0.826], ["Hf", 0.4239, 0.2001, 0.9029], ["O", 0.4042, 0.4102, 0.4955], ["Hf", 0.1646, 0.3088, 0.591], ["O", 0.4268, 0.3681, 0.577], ["O", 0.9856, 0.2059, 0.9684], ["O", 0.7454, 0.5112, 0.9548], ["O", 0.2931, 0.925, 0.9222], ["Hf", 0.7185, 0.9681, 0.5291], ["O", 0.9634, 0.806, 0.5923], ["O", 0.2796, 0.7553, 0.536], ["O", 0.9677, 0.5729, 0.6332], ["O", 0.2398, 0.6956, 0.7121], ["O", 0.7846, 0.6712, 0.5787], ["O", 0.3111, 0.7754, 0.6102], ["O", 0.2275, 0.9808, 0.5533], ["O", 0.3326, 0.1037, 0.6954], ["O", 0.4894, 0.6077, 0.7289], ["Hf", 0.8786, 0.0708, 0.7079], ["Si", 0.5164, 0.1021, 0.5843], ["O", 0.7116, 0.2924, 0.5426], ["O", 0.6743, 0.0346, 0.8802], ["O", 0.2473, 0.3325, 0.819], ["O", 0.018, 0.0091, 0.7129], ["O", 0.0194, 0.7219, 0.7077], ["Hf", 0.1988, 0.7067, 0.823], ["O", 0.1548, 0.4042, 0.8972], ["O", 0.1109, 0.6039, 0.9078], ["Hf", 0.0339, 0.076, 0.8539], ["O", 0.5154, 0.0342, 0.7155], ["O", 0.5349, 0.2133, 0.9507], ["O", 0.8399, 0.6923, 0.8083], ["O", 0.7787, 0.1052, 0.9506], ["O", 0.1081, 0.9683, 0.882], ["O", 0.2253, 0.4758, 0.7444], ["O", 0.1578, 0.1114, 0.4935], ["Si", 0.3558, 0.4193, 0.54], ["Hf", 0.4865, 0.7568, 0.6305], ["Hf", 0.8948, 0.2001, 0.9234], ["O", 0.4144, 0.6237, 0.6479], ["Hf", 0.247, 0.6489, 0.5796], ["O", 0.6176, 0.0592, 0.4949], ["O", 0.9083, 0.1737, 0.754], ["O", 0.1454, 0.6584, 0.6375], ["Hf", 0.6078, 0.3837, 0.5744], ["Hf", 0.8786, 0.6933, 0.7523], ["O", 0.0256, 0.0054, 0.5409], ["Si", 0.8509, 0.4372, 0.9522], ["O", 0.7992, 0.4553, 0.6778], ["Hf", 0.2272, 0.8119, 0.6645], ["O", 0.0577, 0.0868, 0.6391], ["O", 0.708, 0.4993, 0.587], ["Si", 0.04, 0.6215, 0.5193], ["O", 0.8662, 0.3872, 0.9974], ["O", 0.1531, 0.4724, 0.6021], ["Si", 0.091, 0.5366, 0.6362], ["O", 0.2662, 0.9696, 0.6484], ["O", 0.71, 0.1988, 0.727], ["O", 0.6329, 0.6577, 0.9946], ["O", 0.1961, 0.7816, 0.8761], ["Si", 0.7683, 0.0433, 0.8493], ["O", 0.6656, 0.3792, 0.7961], ["O", 0.5636, 0.3965, 0.6359], ["O", 0.8358, 0.3403, 0.9205], ["O", 0.1204, 0.619, 0.4798], ["Hf", 0.4171, 0.9843, 0.6652], ["Hf", 0.2379, 0.3657, 0.6947], ["O", 0.8612, 0.3628, 0.7439], ["Hf", 0.1011, 0.9257, 0.7598], ["O", 0.026, 0.2945, 0.619], ["Hf", 0.6241, 0.0727, 0.9345], ["Hf", 0.4556, 0.8886, 0.9227], ["O", 0.327, 0.5378, 0.5532], ["O", 0.7937, 0.1072, 0.529], ["O", 0.8729, 0.0957, 0.8708]]}, "definitions": "The barrier for holes is the channel's valence edge less the insulator's, and that for electrons is the insulator's conduction edge less the channel's. By our own rule, the glass's valence edge passes over one filled level for every 20 anions, which in oxides usually puts it 0.2 to 0.7 eV under the highest, and with nitrogen can put it further. Its conduction edge passes over up to as many empty levels that are spread over fewer than ten atoms.", "notes_on_the_results": {"caveats": ["The channel has next to no gap in this calculation, and any that the real one has would lower the barrier for electrons."]}, "run_times": ["r²SCAN and HSE06 on the channel's crystal in our DFT code (8 atoms): 296 s on 16 vCPUs (Intel Xeon).", "melt, quench and vibrations of the glass with PET-MAD, 6 runs (102 atoms): 1,969 to 2,621 s each on 4 vCPUs (AMD EPYC).", "r²SCAN relaxation of the glass in our DFT code, 6 runs (102 atoms): 174 to 953 s each on 16 vCPUs (AMD EPYC, Intel Xeon).", "levels of the glass in our DFT code, once with HSE06 and twice with dielectric-dependent PBE0, 6 runs (102 atoms): 341 to 704 s each on 16 vCPUs (AMD EPYC, Intel Xeon).", "melt and quench of the insulator on the channel with PET-MAD, 10 runs (271 atoms): 884 to 1,641 s each on 16 vCPUs (AMD EPYC, Intel Xeon).", "r²SCAN relaxation of the stack in our DFT code, 10 runs (271 atoms): 520 to 1,598 s each on 16 vCPUs (AMD EPYC, Intel Xeon)."]}